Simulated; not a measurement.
{"material": "amorphous W₆₄B₃₆", "family": "amorphous metals", "design": {"base": "W", "second": "B", "second_percent": 36, "third": null, "third_percent": 0, "fourth": null, "fourth_percent": 0}, "nominal_atomic_percent": {"B": 36.0, "W": 64.0}, "method": "One cell of this glass, which learned potentials quenched from the melt and DFT then relaxed. One cell's values scatter about the glass's. So fast a quench leaves more disorder than a real glass has, and the composition may really crystallise or unmix. VASP then calculated the cells in r²SCAN at one k-point, without spin. A cell counts as relaxed if no force is over 0.15 eV/Å. For the moduli, our DFT code relaxed the atoms of this cell further, to a tolerance of 0.01 eV/Å, in r²SCAN at one k-point, at VASP's volume and with spin treated as in VASP. Atoms moved by up to 0.31 Å, so the moduli are of a slightly different structure from the other values'. Our DFT code then relaxed the atoms again under each of six strains, at ±1%. A cell gives no moduli if an atom then moves by over 0.15 Å. One k-point is coarse for a metal, so a finer mesh could move the moduli either way. The moduli are Voigt's averages, an upper bound. Neighbours are counted within the mean of their solid-angle shells (but within 0.4 Å of the sum of their covalent radii for a pair of B or P with B, Si, P or Ge), and their means are over the atoms. The mean bond length averages each kind of bond's median. The formation energy is from the elements' crystals and molecules, whose runs had their own cutoff and k-meshes, with no correction.", "check_against_measurements": {"summary": "Against measurements on amorphous metals, this method's mean error, and its root-mean-square error in a change, were: density 3% high and 9% (31 cases); Young's modulus 9% low and 17% (58 cases, and 2 with no value). Over amorphous materials of all sorts, they were 1% high and 2% for 50 bond lengths, and 1% high and 13% for 53 coordination numbers. No formation energy or thermal conductivity was compared. Magnetisations were compared almost only for alloys rich in Fe, Co and Ni. The spins start parallel, so a dilute alloy can keep a moment here and really be no ferromagnet, as Co₄₅Y₅₅ did, with 0.12 T. Moduli for which DFT relaxed the atoms under strain, as here, weren't compared with measurements. In those that were, a learned potential proposed how the atoms shift, which relaxes them less fully, and so gives stiffer values. So this record's method is probably further below measured moduli, on average, than that comparison shows.", "properties": {"density": {"bar": "missed, with an error in a change of 9%, against a bar of 5.5% and 80% for predicting no change", "least_change_taken_as_resolved": "10%"}, "Young's modulus": {"bar": "unchecked", "least_change_taken_as_resolved": "22%"}}}, "atoms_in_the_cell": {"B": 36, "W": 64}, "density_g_per_cm3": 16.103, "youngs_modulus_gpa": 270.546, "mean_coordination": 11.62, "mean_bond_length_angstrom": 2.622, "formation_energy_ev_per_atom": 0.042, "bulk_modulus_gpa": 294.106, "shear_modulus_gpa": 100.449, "failures": [], "structure_from_the_learned_potential": {"cubic_cell_side_angstrom": 10.804, "positions_angstrom": {"B": [[0.237, 7.918, 4.893], [3.7, 1.638, 7.255], [3.374, 10.105, 3.561], [0.362, 10.7, 1.786], [5.661, 5.479, 6.09], [10.051, 0.079, 3.262], [5.357, 0.977, 9.989], [7.232, 6.63, 0.656], [4.15, 0.191, 0.059], [8.23, 0.082, 6.742], [6.196, 2.921, 4.227], [8.059, 3.98, 0.562], [4.281, 8.355, 8.912], [1.578, 7.049, 5.727], [4.185, 10.356, 4.999], [1.295, 9.341, 1.369], [7.625, 7.98, 5.556], [9.581, 5.009, 5.723], [2.37, 5.794, 1.466], [9.5, 5.579, 8.703], [0.752, 8.18, 8.939], [1.424, 5.555, 6.8], [1.238, 10.688, 8.996], [1.166, 3.171, 9.175], [5.704, 9.326, 8.583], [6.895, 2.774, 7.444], [9.26, 1.794, 3.192], [4.726, 0.855, 5.94], [3.996, 5.085, 1.398], [6.454, 4.359, 7.117], [10.118, 6.106, 2.307], [3.799, 6.398, 3.427], [9.786, 2.765, 1.654], [9.215, 3.268, 5.836], [2.234, 2.544, 1.292], [7.639, 8.529, 3.781]], "W": [[1.182, 9.807, 3.8], [5.895, 4.729, 0.206], [4.551, 2.479, 0.994], [9.207, 5.862, 0.188], [2.684, 3.784, 7.619], [6.055, 6.932, 4.395], [7.363, 2.77, 2.353], [6.45, 7.285, 9.568], [7.574, 1.724, 5.355], [7.751, 8.862, 7.541], [2.983, 8.15, 2.126], [8.901, 1.89, 7.868], [2.903, 4.083, 10.433], [7.244, 2.138, 10.323], [10.059, 10.258, 7.916], [0.91, 5.669, 9.29], [10.558, 9.703, 10.552], [4.948, 3.165, 5.986], [0.736, 1.83, 2.871], [1.252, 9.417, 6.415], [7.572, 4.413, 8.969], [3.603, 6.682, 10.502], [9.946, 8.602, 2.496], [2.821, 0.365, 1.75], [9.124, 6.732, 4.38], [5.309, 7.686, 6.916], [9.929, 4.049, 3.581], [9.129, 0.691, 1.14], [0.588, 4.336, 1.257], [2.586, 7.319, 7.786], [5.194, 4.477, 3.17], [7.799, 6.184, 7.014], [10.559, 4.0, 7.489], [3.427, 5.561, 5.514], [4.846, 5.509, 8.265], [6.107, 0.72, 7.759], [4.995, 1.266, 3.651], [3.443, 8.275, 4.958], [5.078, 9.025, 0.199], [0.712, 1.519, 10.77], [5.429, 9.303, 2.995], [1.317, 6.427, 3.496], [5.413, 6.895, 1.752], [6.182, 0.39, 1.246], [10.454, 7.056, 7.002], [10.316, 1.229, 5.314], [1.179, 3.698, 5.227], [2.66, 4.002, 3.001], [7.53, 10.226, 9.79], [3.019, 1.329, 9.441], [9.83, 3.335, 10.078], [6.298, 9.861, 5.493], [9.342, 9.464, 5.2], [2.517, 1.229, 5.092], [7.689, 8.73, 1.158], [7.453, 4.477, 4.925], [9.327, 7.766, 9.336], [7.766, 5.5, 2.411], [0.743, 7.217, 0.668], [3.678, 10.076, 7.315], [1.176, 1.469, 7.417], [5.074, 2.99, 8.889], [7.792, 10.752, 3.333], [2.555, 9.319, 10.163]]}}, "structure_relaxed_by_dft": {"cubic_cell_side_angstrom": 10.782, "positions_angstrom": {"B": [[0.293, 7.854, 4.852], [3.686, 1.65, 7.231], [3.358, 10.117, 3.553], [0.296, 10.626, 1.787], [5.615, 5.476, 6.087], [10.001, 0.038, 3.237], [5.339, 0.976, 9.876], [7.198, 6.619, 0.659], [4.155, 0.21, 0.04], [8.289, 0.089, 6.565], [6.16, 2.908, 4.166], [8.081, 3.972, 0.57], [4.284, 8.311, 8.891], [1.58, 7.008, 5.733], [4.178, 10.336, 4.997], [1.274, 9.294, 1.402], [7.61, 7.988, 5.54], [9.533, 5.037, 5.76], [2.429, 5.713, 1.554], [9.438, 5.605, 8.688], [0.849, 8.004, 9.13], [1.415, 5.518, 6.801], [1.271, 10.671, 8.965], [1.15, 3.16, 9.17], [5.745, 9.331, 8.564], [6.894, 2.787, 7.304], [9.189, 1.806, 3.195], [4.664, 0.862, 5.951], [4.034, 4.978, 1.369], [6.352, 4.363, 7.153], [10.104, 6.068, 2.29], [3.853, 6.505, 3.504], [9.7, 2.796, 1.675], [9.271, 3.267, 5.797], [2.199, 2.581, 1.251], [7.648, 8.488, 3.726]], "W": [[1.174, 9.807, 3.783], [5.922, 4.724, 0.191], [4.523, 2.525, 0.954], [9.168, 5.868, 0.19], [2.654, 3.839, 7.664], [6.056, 6.914, 4.425], [7.314, 2.764, 2.32], [6.477, 7.262, 9.545], [7.605, 1.805, 5.297], [7.773, 8.898, 7.514], [2.983, 8.148, 2.124], [8.868, 1.879, 7.852], [2.909, 4.138, 10.391], [7.187, 2.138, 10.287], [10.045, 10.318, 7.907], [0.837, 5.635, 9.289], [10.565, 9.703, 10.501], [4.877, 3.165, 5.903], [0.685, 1.811, 2.823], [1.215, 9.365, 6.432], [7.61, 4.335, 8.923], [3.594, 6.679, 10.505], [9.932, 8.52, 2.454], [2.846, 0.444, 1.752], [9.106, 6.708, 4.392], [5.321, 7.694, 6.889], [9.907, 4.079, 3.617], [9.093, 0.677, 1.125], [0.602, 4.321, 1.229], [2.569, 7.287, 7.782], [5.187, 4.508, 3.196], [7.752, 6.2, 7.007], [10.502, 4.013, 7.482], [3.431, 5.535, 5.486], [4.806, 5.578, 8.296], [6.163, 0.739, 7.652], [4.932, 1.261, 3.649], [3.356, 8.292, 4.971], [5.13, 9.042, 0.144], [0.697, 1.486, 10.735], [5.4, 9.288, 3.002], [1.293, 6.32, 3.53], [5.367, 6.866, 1.74], [6.126, 0.421, 1.267], [10.428, 7.013, 6.973], [10.237, 1.154, 5.303], [1.181, 3.601, 5.219], [2.696, 3.805, 3.081], [7.627, 10.181, 9.798], [3.014, 1.383, 9.43], [9.826, 3.282, 10.074], [6.271, 9.896, 5.493], [9.376, 9.369, 5.149], [2.449, 1.185, 5.081], [7.676, 8.701, 1.199], [7.415, 4.473, 4.96], [9.34, 7.786, 9.308], [7.748, 5.514, 2.425], [0.84, 7.148, 0.691], [3.644, 10.041, 7.328], [1.141, 1.495, 7.452], [5.092, 3.014, 8.785], [7.761, 10.717, 3.33], [2.572, 9.323, 10.157]]}}, "run_times": ["tight r²SCAN relaxation in our DFT code, 6 runs (100 atoms): 17 to 30 s each on 16 vCPUs (AMD EPYC, Intel Xeon).", "r²SCAN relaxations in our DFT code at a strain of each sign, 20 runs (100 atoms): 35 to 138 s each on 16 vCPUs (AMD EPYC, Intel Xeon)."]}